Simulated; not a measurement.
{"formula": "Pt2SnSe3", "space_group": "P-3m1", "property": "band gap", "method": {"name": "HSE06, without phonons or spin–orbit coupling, but for the values that name the coupling", "program": "dft", "known_error": "In our tests HSE06 closed several narrow gaps, of up to 0.3 eV, and an optical one of 0.75 eV. A zero can also be false where the real crystal has a lower symmetry."}, "notes": ["The calculation keeps the crystal's symmetry, so it could miss a gap that needs orbitals or charges to order, or atoms to pair."], "structure": {"cell": {"a": 7.592, "c": 5.191}, "sites": [["Pt", "1a", 0, 0, 0], ["Pt", "3e", 0.5, 0, 0], ["Sn", "2d", "1/3", "2/3", 0.3341], ["Se", "6i", 0.1725, 0.8275, 0.7579]], "relaxed_in": "r²SCAN", "starting_structure": "a calculated one from the Alexandria database"}, "values": {"band_gap_eV": 0.0, "band_gap_with_spin_orbit_eV": 0.0}, "ground_state": {"method": "r²SCAN", "program": "dft", "energy_above_hull_meV_per_atom": 121, "band_gap_eV": 0.0, "band_gap_with_spin_orbit_eV": 0.0, "magnetic_order": "none"}, "notes_on_the_results": {"notes": ["When HSE06 is made self-consistent with spin–orbit coupling, there is still no gap."]}, "run_times": {"this_property": ["HSE06 single point with band energies (12 atoms, 72 k-points, bands at 7 k-points): 1.7 min on 16 vCPUs (Intel Xeon).", "HSE06 single point (12 atoms, 72 k-points): 45 s on 16 vCPUs (Intel Xeon).", "r²SCAN+SOC single point with band energies (12 atoms, 144 k-points, with a search for the band edges over many further k-points): 27 s on 16 vCPUs (Intel Xeon).", "HSE06+SOC single point with band energies (12 atoms, 72 k-points, bands at 1 k-point): 5.8 min on 32 vCPUs (Intel Xeon).", "Together these used 3.9 vCPU-hours."]}}